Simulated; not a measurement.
{"formula": "FeAlO3", "space_group": "Pnma", "property": "altermagnetism and spin splitting", "method": {"name": "r²SCAN+U (U = 2.5 eV on Fe)", "program": "dft", "known_error": "Its classing of a given order agreed with a second analysis for all 137 antiferromagnets in our tests, and r²SCAN overstated the largest splitting by 40% in the one metal that we set against photoemission (Yang et al., arXiv:2405.12575)."}, "notes": ["The remaining notes are on the crystal's structure and ground state.", "In our tests on oxides, the gap in r²SCAN with a U missed measured ones by 0.5 eV on average, and was about as often too wide as too narrow.", "r²SCAN+U can choose the wrong magnetic order, or give one to a crystal that really has none."], "structure": {"cell": {"a": 5.071, "b": 7.271, "c": 4.814}, "sites": [["Fe", "4c", 0.0635, 0.25, 0.4754], ["Al", "4a", 0, 0, 0], ["O", "4c", 0.4379, 0.25, 0.639], ["O", "8d", 0.1942, 0.572, 0.6907]], "relaxed_in": "r²SCAN+U (U = 2.5 eV on Fe)", "starting_structure": "a calculated one from the Alexandria database"}, "values": {"is_altermagnet": true, "largest_spin_moment_within_a_sphere_μB": 3.91, "wave_type": "d", "mean_splitting_in_the_top_1_eV_of_filled_states_eV": 0.039, "mean_splitting_in_the_bottom_1_eV_of_empty_states_eV": 0.016, "largest_splitting_in_those_filled_states_eV": 0.293, "is_clearly_below_other_sorts_of_order": true, "best_other_order_less_best_altermagnet_meV_per_magnetic_atom": 5.7}, "ground_state": {"method": "r²SCAN+U", "program": "dft", "energy_above_hull_meV_per_atom": 74, "magnetic_order": "antiferromagnetic"}, "notes_on_the_results": {"notes": ["In the calculated order, spins are opposed in all of the Fe–Fe pairs at 3.34 Å and in all at 3.66 Å. The real crystal's pattern can be another.", "It is an altermagnet, of d-wave type. No translation or inversion takes one spin's atoms to the other's, but a twofold screw rotation does. So the two spins' bands are split, with a sign that changes across two surfaces through Γ. Of the orders that were searched, the best that isn't an altermagnet lies 5.7 meV per Fe higher. That compares the best order of each sort on the structure and k-points of the search's rougher runs, and so leaves out what each gains by relaxing. An order that alternates from cell to cell is no altermagnet. For each of the 7 distinct ways to double the cell, the one that is most like this order was also run, with no atom moved from this order's own relaxed structure. The lowest of those, which alternates across the (010) planes, lies 6.8 meV per Fe higher. The energy that is given for the best other order counts the lowest of the doubled cells too.", "The splittings leave out spin–orbit coupling, and are between each band and the same band of the other spin at its k-point. A mean splitting is over a mesh of 1,009 k-points that is skewed to keep off the planes where symmetry allows no splitting. The largest splitting found in the top 1 eV of the filled states is 0.29 eV, between −0.63 and −0.34 eV from the valence top, at a point near k = (0.18, 0.37, 0.29). Bands are paired in order of energy, which understates a splitting where they cross. Here k is in the reciprocal axes of the conventional cell.", "The remaining notes are on the crystal's structure and ground state.", "Another structure of this formula, one from the Materials Project in space group Pna2_1, lies 53 meV per atom below the crystal."]}, "run_times": {"this_property": ["r²SCAN+U single point with band energies, 2 runs (20 atoms, 216 k-points, bands at 252 k-points, spin-polarised): 35 s each on 16 vCPUs (Intel Xeon).", "r²SCAN+U single point, 8 runs (spin-polarised): from 23 s to 52 s (both of those: 40 atoms, 64 k-points) on 16 vCPUs (Intel Xeon), summing to 4.8 min.", "Together these used 96 vCPU-minutes."]}}